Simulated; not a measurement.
{"formula": "Zr8NbBi2", "space_group": "C2/m", "property": "Bader charges", "method": {"name": "r²SCAN, with Bader's analysis of the density", "program": "our DFT code", "known_error": "In our tests on over 100 crystals, our DFT code's and VASP's mean charges of an element differed by 0.01 e in the median, and by about 0.3 e at most, in perchlorates, where our DFT code's match a calculation with all the electrons."}, "notes": ["Sites are numbered by element in the order of the structure's list, and are given only where an element's atoms differ by 0.05 e or more.", "A Bader charge is not an oxidation state: in a salt it's usually smaller, and in an alloy it also counts how the atoms share the space.", "Our own script averages the atoms' charges, and gives any maximum of the density on a bond between two like atoms of a non-metal or metalloid to those atoms.", "Electrons between the atoms, as in an electride, count as an atom's unless the density has a maximum there.", "The values leave out spin–orbit coupling."], "values": {"mean_charges_e": {"Zr": 0.41, "Nb": -0.63, "Bi": -1.34}, "charges_of_unlike_sites_e": {"Zr1": 0.46, "Zr2": 0.4, "Zr3": 0.54, "Zr4": 0.26}, "mean_basin_volumes_Å3": {"Zr": 20.6, "Nb": 24.1, "Bi": 31.5}}, "structure": {"cell": {"a": 14.364, "b": 5.228, "c": 8.063, "beta": 123.69}, "sites": [["Zr", "4i", 0.0872, 0, 0.7353], ["Zr", "4i", 0.1703, 0, 0.4464], ["Zr", "4i", 0.3694, 0, 0.9159], ["Zr", "4i", 0.4523, 0, 0.644], ["Nb", "2a", 0, 0, 0], ["Bi", "4i", 0.2746, 0, 0.2022]], "relaxed_in": "r²SCAN", "starting_structure": "a calculated one from the Alexandria database"}, "ground_state": {"method": "r²SCAN", "program": "our DFT code", "energy_above_hull_meV_per_atom": 84, "magnetic_order": "none"}, "run_times": {"this_property": ["Our DFT code, r²SCAN single point with Bader charges (11 atoms, 360 k-points): 14 s on 16 vCPUs (AMD EPYC)."]}}